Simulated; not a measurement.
{"formula": "Cd4P2I3", "space_group": "Pbca", "property": "the gap and the moments in a hybrid functional", "method": {"name": "a hybrid functional, starting from the crystal as relaxed in r²SCAN+rVV10", "program": "dft", "settings": {"hybrid": "r2SCAN0"}, "run_in": "r²SCAN0", "as_run": ["The DFT code calculated the crystal as relaxed in r²SCAN+rVV10, with no atom moved, in r²SCAN0, which has 25% exact exchange at every range, with the rest of exchange and correlation from r²SCAN."], "in_general": "Bands and any moments are made self-consistent in the hybrid from the ground state's magnetic order, with atoms held and without spin–orbit coupling. The less a crystal screens, the more exact exchange it needs. In our tests against 125 nonmagnetic solids' measured gaps, HSE06 was mostly nearer where PBE0 gave under 5 eV, which averaged 0.5 too wide. PBE0 was nearer above. Beyond 6.5 eV both fell short. The DFT code gives the levels and the moments, and our own scripts find the band edges among them.", "caveats": ["Spin–orbit coupling, which is left out, may narrow this gap. In our tests on 207 iodides, pooled over methods from PBE and r²SCAN to hybrids and G₀W₀, it took 0.2 eV off the gap in the median, and up to 0.5."]}, "notes": ["The DFT code calculated the crystal as relaxed in r²SCAN+rVV10, with no atom moved, in r²SCAN0, which has 25% exact exchange at every range, with the rest of exchange and correlation from r²SCAN."], "values": {"band_gap_by_r²SCAN0_in_eV": 3.32}, "structure": {"cell": {"a": 12.62, "b": 12.927, "c": 12.706}, "sites": [["Cd", "8c", 0.0418, 0.2142, 0.0709], ["Cd", "8c", 0.0879, 0.0614, 0.791], ["Cd", "8c", 0.0941, 0.516, 0.9288], ["Cd", "8c", 0.203, 0.5908, 0.5759], ["P", "8c", 0.0531, 0.5467, 0.4515], ["P", "8c", 0.0957, 0.1026, 0.5971], ["I", "8c", 0.0628, 0.7468, 0.6756], ["I", "8c", 0.1842, 0.0765, 0.2457], ["I", "8c", 0.2472, 0.6808, 0.9288]], "relaxed_in": "r²SCAN+rVV10", "starting_structure": "a measured one from the Crystallography Open Database"}, "notes_on_the_results": {"notes": ["Band gap (r²SCAN0): 3.32 eV, direct, at Γ. Spin–orbit coupling, which is left out, may narrow this gap. In our tests on 207 iodides, pooled over methods from PBE and r²SCAN to hybrids and G₀W₀, it took 0.2 eV off the gap in the median, and up to 0.5. r²SCAN+rVV10's own gap is 1.98 eV, and direct."]}, "run_times": {"this_calculation": ["r²SCAN0 single point (72 atoms, 2 k-points): 46 s on 32 vCPUs (AMD EPYC)."]}}